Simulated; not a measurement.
{"formula": "Tl2Pd2O7", "space_group": "Fd-3m", "property": "refractive index and optical absorption", "method": {"name": "r²SCAN by independent particles, moved to HSE06's gap, without excitons, local fields, phonons or spin–orbit coupling", "program": "dft", "known_error": "In our tests on 54 crystals with direct gaps over 1.2 eV, it missed the refractive index measured below the gap by 3% on average, while Abbe numbers were about a quarter too high, and absorption near the edge was often only half the measured."}, "notes": ["If p, d or f levels of Tl form a band edge, spin–orbit coupling mixes them, which can brighten a weak or forbidden transition, though not one that parity forbids.", "If this gap lies between the filled and the empty d levels of Pd, excitations within that shell can absorb light far below it.", "The onsets share the error of HSE06's gap. We have no test on such crystals, and in our tests on nine compounds of Pd, Pt or Ir without moments, none an oxide, fluoride or chloride, HSE06 missed the measured gap by 0.3 eV on average, either way.", "The remaining notes are on the crystal's structure and ground state.", "In our tests on compounds of Rh, Ir, Pd, Pt or Au with oxygen or a halogen, the gap in r²SCAN was typically 30 to 50% narrower than HSE06's, which may itself be too wide.", "With spin–orbit coupling a gap in r²SCAN is usually too narrow, so it needn't be nearer the real one than the gap without."], "caution": "Some of these results are doubtful; see the notes after them.", "structure": {"origin_choice": 2, "cell": {"a": 10.136}, "sites": [["Tl", "16c", 0, 0, 0], ["Pd", "16d", 0.5, 0.5, 0.5], ["O", "8a", 0.125, 0.125, 0.125], ["O", "48f", 0.4157, 0.125, 0.125]], "relaxed_in": "r²SCAN", "starting_structure": "a calculated one from the Alexandria database"}, "values": {"refractive_index_at_long_wavelengths": 2.86, "electronic_permittivity": 8.17, "refractive_index_at_589_nm": 3.13, "abbe_number": null, "onset_of_direct_absorption_at_1_per_μm_eV": 3.06, "onset_above_band_gap_eV": 0.51, "onset_of_direct_absorption_at_10_per_μm_eV": 3.23, "direct_absorption_at_589_nm_per_μm": 0, "efficiency_of_an_ideal_solar_cell_0.5_μm_thick_by_direct_absorption_percent": 3.6}, "ground_state": {"method": "r²SCAN", "program": "dft", "energy_above_hull_meV_per_atom": 0, "magnetic_order": "none"}, "notes_on_the_results": {"notes": ["Every transition is moved up by 1.01 eV, which makes the least direct gap 2.55 eV, as in HSE06. That is also its band gap.", "The transition across r²SCAN's least direct gap, at Γ, is forbidden or nearly so: its Kane energy 2|p|²/m is under 0.01 eV. The first transition at that point whose mean Kane energy is 1 eV or more lies 1.09 eV higher.", "Direct absorption that is under 1 per μm, but can still matter in a thick piece, begins at the least direct gap of 2.55 eV.", "Up to 10 eV, the mean ε₂, smoothed by 0.1 eV, has peaks of 21 at 4.4 eV and 3.0 at 8.3 eV.", "The index rises by 0.2570 from 656 to 486 nm, for an Abbe number of 8.3, which doesn't count, since the crystal absorbs at or near those wavelengths.", "Sunlight (AM1.5G) offers 5.6 mA/cm² above the band gap of 2.55 eV, of which a film 500 nm thick on a mirror, with no reflection at its front, absorbs 1.8. With only the radiative loss of a perfect absorber with that gap, a film's efficiency would be 3.6%.", "Spin–orbit coupling, which is left out, narrows the least direct gap by 0.11 eV, and may move the onsets by as much."]}, "run_times": {"this_property": ["HSE06 single point (22 atoms, 4×4×4 k-mesh): 31 s on 16 vCPUs (Intel Xeon).", "r²SCAN single point with independent-particle optics (22 atoms, 4×4×4 k-mesh, 184 bands, k·p interpolation between the k-points): 83 s on 4 vCPUs (Intel Xeon).", "r²SCAN single point with independent-particle optics (22 atoms, 4×4×4 k-mesh, 1 k-point for the optics, 51 empty bands): 26 s on 4 vCPUs (Intel Xeon).", "Together these used 16 vCPU-minutes."]}}